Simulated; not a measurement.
{"material": "amorphous Nb₃₈Ti₂₈W₁₈Zr₁₆ oxide", "family": "optical oxide films and glasses", "design": {"base": "Nb", "second": "Ti", "second_percent": 28, "third": "Zr", "third_percent": 16, "fourth": "W", "fourth_percent": 18}, "nominal_atomic_percent": {"Nb": 11.28, "O": 70.33, "Ti": 8.31, "W": 5.34, "Zr": 4.75}, "method": "One cell of this glass, which learned potentials quenched from the melt and DFT then relaxed. One cell's values scatter about the glass's. Springs kept the hot anions from pairing. So fast a quench leaves more disorder than a real glass has, and the composition may really crystallise or unmix. VASP then calculated the cells in r²SCAN+rVV10 at one k-point, without spin. A cell counts as relaxed if no force is over 0.15 eV/Å. A learned potential proposes how the ions follow a strain or a field, and directions in which it slides are pinned. That can leave one cell's modulus a fifth too high. The moduli are Voigt's averages, an upper bound. Neighbours are counted within 1.32 times the cation's usual distance to its three nearest anions, and their means are over the cations. The mean bond length averages each kind of bond's median. The formation energy is from the elements' crystals and molecules, whose runs had their own cutoff and k-meshes, with no correction. The electrons' responses are plain r²SCAN's. The spectrum is of independent electrons on a finer mesh, with the empty bands raised by HSE06's shift. Tauc's line is fitted where α is 30,000 to 200,000 per cm, and no gap is given where it ends well below the cells' lowest transitions. The index is at 633 nm, from ε∞ in a finite field, with that spectrum's dispersion.", "check_against_measurements": {"summary": "Against measurements on dense films and bulk glasses of oxides and oxynitrides, this method's mean error, and its root-mean-square error in a change, were: density 1% low and 5% (45 cases); Young's modulus 18% low and 21% (29 cases); index 1% high and 3% (34 cases); dielectric constant κ 3% low and 37% (76 cases); Tauc gap 13% low and 23% (31 cases, and 1 with no value). Over amorphous materials of all sorts, they were 1% high and 2% for 50 bond lengths, and 1% high and 13% for 53 coordination numbers. No formation energy or thermal conductivity was compared.", "properties": {"density": {"bar": "met", "least_change_taken_as_resolved": "12%"}, "Young's modulus": {"bar": "missed, with an error in a change of 21% (23% among films), against a bar of 11% and 64% for predicting no change", "least_change_taken_as_resolved": "26%"}, "refractive index": {"bar": "missed, with an error in a change of 4.1% among films, against a bar of 3.5% and 19% for predicting no change", "least_change_taken_as_resolved": "7%"}, "dielectric constant κ": {"bar": "missed, with an error in a change of 37% (45% among films), against a bar of 15% and 90% for predicting no change", "least_change_taken_as_resolved": "57%"}, "Tauc gap": {"bar": "missed, with an error in a change of 23%, against a bar of 9% and 39% for predicting no change", "least_change_taken_as_resolved": "26%"}, "mean bond length": {"bar": "missed, with an error in a change of 2.7% among films, against a bar of 2% and 22% for predicting no change", "least_change_taken_as_resolved": "4%"}, "mean coordination number": {"bar": "missed, with an error in a change of 13% (15% among films), against a bar of 10% and 69% for predicting no change", "least_change_taken_as_resolved": "17%"}}}, "atoms_in_the_cell": {"Nb": 12, "O": 71, "Ti": 8, "W": 5, "Zr": 5}, "density_g_per_cm3": 4.787, "youngs_modulus_gpa": 76.379, "mean_coordination": 5.567, "mean_bond_length_angstrom": 1.967, "formation_energy_ev_per_atom": -2.944, "static_dielectric_constant": 25.99, "refractive_index": 2.185, "tauc_gap_ev": 3.934, "bulk_modulus_gpa": 61.465, "shear_modulus_gpa": 29.538, "electronic_dielectric_constant": 4.518, "hse06_gap_between_levels_at_gamma_ev": 3.9, "failures": [], "structure_from_the_learned_potential": {"cubic_cell_side_angstrom": 11.212, "positions_angstrom": {"Nb": [[10.76, 8.177, 3.269], [2.723, 0.987, 4.958], [6.35, 5.991, 5.65], [6.556, 4.441, 8.643], [0.382, 6.697, 6.905], [2.581, 9.871, 2.048], [3.004, 2.487, 7.84], [11.091, 7.155, 0.274], [7.368, 6.072, 2.204], [6.1, 8.999, 1.748], [2.652, 2.276, 1.742], [3.738, 6.466, 3.197]], "O": [[3.708, 7.167, 9.073], [9.882, 7.657, 10.173], [6.062, 6.175, 7.651], [2.531, 10.026, 0.219], [0.816, 9.392, 2.586], [2.058, 10.434, 5.454], [8.349, 11.003, 4.932], [6.557, 2.038, 5.36], [7.176, 1.186, 2.477], [8.968, 8.2, 3.913], [5.3, 8.254, 10.904], [1.397, 7.787, 10.734], [5.067, 0.827, 0.153], [4.489, 9.915, 2.027], [0.133, 5.234, 11.12], [2.187, 1.33, 0.057], [6.803, 9.688, 3.356], [7.591, 7.741, 1.161], [6.346, 4.876, 1.298], [10.826, 3.955, 3.672], [9.265, 10.083, 9.222], [5.58, 3.282, 10.167], [9.798, 6.612, 7.441], [5.311, 8.693, 7.996], [6.631, 7.756, 5.444], [3.833, 5.754, 1.514], [3.0, 9.848, 8.889], [0.631, 1.349, 4.718], [0.184, 6.657, 2.342], [2.981, 8.124, 3.053], [7.391, 5.538, 4.048], [9.411, 10.965, 0.763], [6.138, 0.078, 8.866], [4.707, 5.796, 4.852], [0.467, 10.628, 10.136], [6.943, 2.461, 8.196], [1.952, 8.015, 6.972], [7.339, 4.414, 6.566], [8.545, 8.935, 6.755], [1.562, 3.392, 8.78], [5.646, 7.234, 2.665], [4.196, 3.113, 1.258], [10.071, 8.476, 1.348], [10.737, 11.092, 6.803], [6.053, 10.386, 5.876], [2.215, 2.671, 6.084], [11.075, 8.808, 7.811], [3.703, 0.855, 6.668], [3.11, 4.794, 10.495], [10.734, 10.082, 4.62], [7.517, 8.002, 9.345], [9.372, 2.04, 5.845], [1.316, 0.777, 8.455], [2.69, 2.627, 3.669], [2.305, 5.436, 3.845], [9.546, 2.788, 1.112], [7.643, 1.508, 10.886], [9.919, 1.547, 8.948], [6.954, 10.074, 0.491], [0.707, 5.069, 6.188], [3.681, 1.174, 9.178], [9.735, 1.124, 3.125], [0.231, 7.767, 5.158], [8.088, 4.749, 9.327], [9.09, 5.643, 1.637], [4.327, 3.637, 7.772], [5.651, 5.732, 10.05], [1.194, 6.253, 8.651], [2.321, 0.409, 2.632], [1.331, 3.465, 1.491], [4.341, 0.628, 4.138]], "Ti": [[9.241, 8.227, 8.216], [0.606, 9.512, 6.073], [1.518, 4.83, 9.83], [4.724, 4.64, 0.269], [8.623, 1.239, 1.368], [7.693, 2.628, 6.527], [7.818, 9.184, 5.076], [2.266, 8.01, 8.871]], "W": [[10.626, 0.041, 8.647], [6.061, 1.451, 10.127], [5.721, 7.533, 9.357], [2.262, 0.056, 9.948], [10.119, 0.719, 4.77]], "Zr": [[4.959, 10.567, 7.47], [1.299, 3.917, 4.609], [6.354, 0.463, 4.128], [8.719, 9.275, 11.198], [10.577, 4.259, 1.75]]}}, "structure_relaxed_by_dft": {"cubic_cell_side_angstrom": 11.162, "positions_angstrom": {"Nb": [[10.631, 8.17, 3.259], [2.747, 0.98, 4.946], [6.305, 5.931, 5.643], [6.543, 4.402, 8.642], [0.363, 6.616, 6.831], [2.542, 9.81, 2.041], [3.005, 2.505, 7.816], [11.063, 7.134, 0.298], [7.305, 6.056, 2.226], [6.062, 8.971, 1.762], [2.634, 2.262, 1.745], [3.68, 6.429, 3.213]], "O": [[3.689, 7.121, 8.991], [9.863, 7.623, 10.112], [6.045, 6.141, 7.655], [2.597, 10.008, 0.186], [0.781, 9.336, 2.47], [2.078, 10.369, 5.431], [8.359, 10.976, 4.888], [6.555, 2.04, 5.369], [7.168, 1.251, 2.435], [8.878, 8.19, 3.901], [5.242, 8.254, 10.832], [1.421, 7.751, 10.683], [5.01, 0.819, 0.229], [4.443, 9.848, 2.046], [0.151, 5.222, 11.086], [2.103, 1.359, 0.049], [6.764, 9.691, 3.348], [7.517, 7.706, 1.139], [6.289, 4.831, 1.354], [10.663, 3.94, 3.683], [9.236, 10.043, 9.157], [5.555, 3.262, 10.151], [9.73, 6.552, 7.388], [5.297, 8.636, 7.907], [6.565, 7.701, 5.432], [3.795, 5.774, 1.5], [2.999, 9.813, 8.788], [0.668, 1.372, 4.676], [0.152, 6.623, 2.331], [2.931, 8.096, 3.116], [7.368, 5.505, 4.064], [9.408, 10.922, 0.7], [6.097, 0.031, 8.864], [4.661, 5.739, 4.844], [0.487, 10.537, 10.054], [6.933, 2.421, 8.184], [1.945, 7.963, 6.887], [7.312, 4.387, 6.577], [8.518, 8.909, 6.743], [1.541, 3.388, 8.73], [5.607, 7.21, 2.677], [4.165, 3.105, 1.252], [9.977, 8.441, 1.335], [10.703, 11.018, 6.733], [6.106, 10.329, 5.85], [2.238, 2.659, 6.053], [11.041, 8.732, 7.77], [3.722, 0.871, 6.655], [3.095, 4.767, 10.439], [10.735, 10.014, 4.553], [7.487, 7.992, 9.312], [9.377, 2.04, 5.817], [1.328, 0.792, 8.395], [2.764, 2.604, 3.674], [2.253, 5.369, 3.803], [9.55, 2.776, 1.022], [7.595, 1.489, 10.837], [9.864, 1.556, 8.867], [6.911, 10.061, 0.502], [0.696, 4.982, 6.141], [3.694, 1.189, 9.161], [9.732, 1.115, 3.072], [0.215, 7.694, 5.116], [8.072, 4.736, 9.317], [9.012, 5.631, 1.602], [4.338, 3.65, 7.758], [5.637, 5.718, 10.043], [1.187, 6.235, 8.578], [2.3, 0.404, 2.621], [1.313, 3.476, 1.624], [4.357, 0.595, 4.121]], "Ti": [[9.214, 8.155, 8.206], [0.647, 9.421, 6.037], [1.502, 4.832, 9.77], [4.693, 4.641, 0.285], [8.632, 1.246, 1.322], [7.709, 2.613, 6.533], [7.675, 9.196, 5.161], [2.255, 7.999, 8.798]], "W": [[10.592, 0.05, 8.573], [5.99, 1.418, 10.118], [5.677, 7.499, 9.302], [2.259, 0.063, 9.911], [10.094, 0.708, 4.729]], "Zr": [[4.938, 10.512, 7.443], [1.243, 3.821, 4.543], [6.369, 0.52, 4.068], [8.65, 9.234, 11.121], [10.499, 4.27, 1.758]]}}, "run_times": ["melt and quench on the learned potential PET-MAD-S 1.6 (with VASP's single points, to correct its pressure), 6 runs (98 to 101 atoms): 3,977 to 8,525 s each on 4 vCPUs (AMD EPYC, Intel Xeon).", "r²SCAN+rVV10 relaxation in VASP, 6 runs (98 to 101 atoms): 600 to 4,103 s each on 16 vCPUs (AMD EPYC, Intel Xeon).", "r²SCAN response to a field in VASP, 4 runs (98 to 101 atoms): 1,848 to 11,251 s each on 16 vCPUs (AMD EPYC, Intel Xeon).", "r²SCAN+rVV10 force constants in VASP, 4 runs (98 to 101 atoms): 913 to 1,241 s each on 16 vCPUs (AMD EPYC).", "r²SCAN+rVV10 elastic constants in VASP, 6 runs (98 to 101 atoms): 1,010 to 2,121 s each on 16 vCPUs (AMD EPYC, Intel Xeon).", "HSE06 levels in VASP, 4 runs (98 to 101 atoms): 352 to 788 s each on 16 vCPUs (AMD EPYC, Intel Xeon).", "r²SCAN optical spectrum in VASP, 4 runs (98 to 101 atoms): 720 to 1,583 s each on 16 vCPUs (AMD EPYC, Intel Xeon)."]}